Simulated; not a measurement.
{"formula": "WN", "space_group": "P-6m2", "property": "dilute substitutional solute", "of": {"solute": "Sr", "on_the_site_of": "W"}, "method": {"name": "r²SCAN supercell, relaxed in a fixed cell and corrected for its strain", "program": "dft", "known_error": "In pure non-magnetic metals, plain r²SCAN missed 22 measured heats of solution by 0.13 eV on average and up to 0.5, 32 changes of volume by 0.6 Å³ and up to 3.8, with transition metals' the worst, and 18 bindings with a vacancy by 0.07 eV and up to 0.2, and all three heats at saturation were 0.3 to 0.7 eV too high; no compound was checked."}, "notes": ["One atom of Sr took the place of one of W in a supercell of 64 atoms that repeats every 9.5 Å, and the atoms were relaxed in the fixed cell.", "No site between the atoms was calculated. Each relaxation kept its starting symmetry, so a lower form with less would have been missed. Zero-point motion and the entropy of vibrations are left out.", "The values leave out spin–orbit coupling.", "The remaining notes are on the crystal's structure and ground state.", "A real form can lie above another if it is made at high pressure or temperature. DFT can also misrank two forms, as r²SCAN puts rutile above anatase, and hcp Co above bcc."], "caution": "Some of these results are doubtful; see the notes after them.", "structure": {"cell": {"a": 2.852, "c": 2.891}, "sites": [["W", "1a", 0, 0, 0], ["N", "1d", "1/3", "2/3", 0.5]], "relaxed_in": "r²SCAN", "starting_structure": "a calculated one from the Materials Project"}, "values": {"replaces": "W", "heat_of_solution_from_its_element_eV": -0.25, "chemical_potential_of_the_replaced_atom_for_that_heat_from_its_element_eV": 0.0, "heat_of_solution_at_saturation_eV": 1.78, "change_of_volume_Å3_per_solute_atom": 9.8}, "ground_state": {"method": "r²SCAN", "program": "dft", "energy_above_hull_meV_per_atom": 326, "magnetic_order": "none"}, "notes_on_the_results": {"notes": ["Its heat of solution on W is −0.25 eV, counted from fcc Sr (space group Fm-3m, ferromagnetic in r²SCAN, unlike the real metal; the moments lower it by about 8 meV per atom), so dissolving it gives off heat. By these energies the host can't form from its gas at 1000 K and 1 bar, so that is in the growth that needs the least of it, with a chemical potential, counted from the element at 0 K, of 0.00 eV for W, in equilibrium with elemental W. At saturation the heat on W is 1.78 eV, with chemical potentials, counted from the elements at 0 K, of −2.03 eV for Sr and 0.00 eV for W, in equilibrium with elemental W and solid Sr₃W₂N₆ (structure by analogy). The higher that is, the less dissolves there. The other elements' sites weren't calculated, and may be cheaper. The host lies 313 meV per atom above its competing phases, which set the chemical potentials. Its own atoms' are on average that much higher, and one element's may be several times that, which would shift the heats.", "Relaxing moves the nearest atoms: 6 N by 0.16 Å outwards on average. By the cell's stress and the host's bulk modulus, each atom of Sr would swell the crystal by 9.8 Å³, or 96% of a mean atom's volume. For the fixed cell's strain, 0.12 eV has been taken off its energy there. For so large a misfit, larger cells changed the heats by up to 0.2 eV in our tests. No moment was put on the solute.", "The remaining notes are on the crystal's structure and ground state.", "The crystal lies 326 meV per atom above another structure of this formula, one from OQMD in space group Pm-3m."]}, "run_times": {"this_property": ["Choice of a supercell: 3 s on 16 vCPUs (AMD EPYC).", "r²SCAN single point, 3 runs (2 atoms, 6,912 k-points): 20 to 26 s each on 4 vCPUs (AMD EPYC), summing to 67 s.", "r²SCAN single point, 2 runs (64 atoms): 51 s (3×3×3 k-mesh, spin-polarised) and 1.9 min (6×6×6 k-mesh) on 16 vCPUs (AMD EPYC).", "r²SCAN relaxation in a fixed cell, 2 runs (64 atoms, 3×3×3 k-mesh): 46 s (6 steps) and 71 s (10 steps) on 16 vCPUs (AMD EPYC).", "Together these used 81 vCPU-minutes.", "Its runs, timed or not, include those on the perfect crystal, but not any shared ones behind its elements' energies and its competing phases."]}}